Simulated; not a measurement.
{"series": "SiH3N(CH3)2* → SiH2N(CH3)2* + H* on C54-TiSi₂(111)", "what_changes": "the layer that covers the face", "about": "These values are gathered from the members' own records, and the series may have further members that aren't given here. A pair of members is compared in the methods that have both. The methods disagree on it if two put it in opposite orders, each by more than any stated margin, and it's otherwise too close to tell if one is within that margin. Signs are counted likewise. A percentage is null where the mean size is within the margin. Agreement between methods doesn't show that they're right.", "quantities": [{"quantity": "the top above the free molecule, in eV", "methods_and_checks": ["Plane-wave PAW DFT. rev-vdW-DF2 made the structures and vibrations, from starts that learned potentials proposed, and r²SCAN+rVV10, optB88-vdW and RPBE are single points on those structures. optB88-vdW is close kin to rev-vdW-DF2, so their agreement shows little. RPBE has no dispersion, so it binds large fragments too weakly, to the slab and to each other. A star marks what is adsorbed. Energies are electronic, with no zero-point energy unless they say so. PET-MAD ran with D3 dispersion. A covered cell keeps its whole layer, and no barrier to getting through that is counted. Against 15 barriers of small molecules on Ru, Rh, Ir and NiAl, derived from measurements (three are those of functionals that match molecular beams, one of them RPBE), the mean absolute error was 0.41 eV (46% of the mean size) in rev-vdW-DF2, 0.50 (55%) in r²SCAN+rVV10, 0.35 (39%) in optB88-vdW and 0.16 (18%) in RPBE. On average rev-vdW-DF2 put the 7 from the gas 0.56 eV (77%) too low, the 5 splittings on the surface 0.29 eV (31%) too low and the 3 recombinations 0.28 eV (22%) too high. In rev-vdW-DF2, 29 differences between them of over 0.2 eV (0.87 on average) were 58% off, and 86% had the right sign. So rev-vdW-DF2 missed our pass mark (0.2 eV and 25%, with differences under 50% off and 85% right in sign). RPBE met it. Trends between faces are barely tested. No measured case had a halogen, a precursor or a large ligand, or was on Mo or a silicide. That check is of clean faces. Among spectators only two values were checked, water's binding among O on Ru and CO's barrier to burning among O on Rh (with 0.44 of a layer, against the measured 0.5), and the mean absolute error was 0.18 eV (20% of the mean size) in rev-vdW-DF2, 0.33 (37%) in r²SCAN+rVV10, 0.18 (21%) in optB88-vdW and 0.27 (30%) in RPBE. These are too few for a pass."], "members": [{"member": "none", "rev-vdW-DF2": -1.01, "r²SCAN+rVV10": -1.1, "RPBE": 0.0}, {"member": "C6H6*, 3 in the cell, or 1.7 a nm² (C6H6 is benzene, C6H6)", "note": "Its own record lists doubts.", "rev-vdW-DF2": -1.01, "r²SCAN+rVV10": -0.98, "optB88-vdW": -0.99, "RPBE": 0.04}, {"member": "N(CH3)2*, 5 in the cell, or 3.7 a nm²", "note": "Its own record lists doubts. ", "rev-vdW-DF2": 0.1, "r²SCAN+rVV10": 0.15, "optB88-vdW": 0.09, "RPBE": 1.58}, {"member": "(Cp)*, 7 in the cell, or 3.9 a nm² (Cp is cyclopentadienyl, C5H5)", "note": "Its own record lists doubts. ", "rev-vdW-DF2": 0.19, "r²SCAN+rVV10": 0.08, "optB88-vdW": 0.21, "RPBE": 1.81}, {"member": "CH3CH(CH3)O*, 6 in the cell, or 4.4 a nm²", "note": "Its own record lists doubts. ", "r²SCAN+rVV10": 1.34, "optB88-vdW": 1.28, "RPBE": 3.14}, {"member": "I*, 8 in the cell, or 5.9 a nm²", "note": "Its own record lists doubts. ", "rev-vdW-DF2": 0.24, "r²SCAN+rVV10": 0.31, "optB88-vdW": 0.43, "RPBE": 2.3}, {"member": "Br*, 12 in the cell, or 8.8 a nm²", "note": "Its own record lists doubts. ", "r²SCAN+rVV10": 1.07, "optB88-vdW": 0.86, "RPBE": 2.0}, {"member": "CH3*, 12 in the cell, or 8.8 a nm²", "note": "Its own record lists doubts. ", "rev-vdW-DF2": 0.72, "r²SCAN+rVV10": 0.64, "optB88-vdW": 0.81, "RPBE": 2.27}, {"member": "Si*, 12 in the cell, or 8.8 a nm²", "note": "Its own record lists doubts.", "rev-vdW-DF2": -0.21, "r²SCAN+rVV10": -0.29, "optB88-vdW": -0.13, "RPBE": 0.88}, {"member": "Cl*, 14 in the cell, or 10.3 a nm²", "note": "Its own record lists doubts. ", "r²SCAN+rVV10": 1.15, "optB88-vdW": 1.09, "RPBE": 2.69}, {"member": "F*, 18 in the cell, or 13.2 a nm²", "note": "Its own record lists doubts. ", "r²SCAN+rVV10": -0.47, "optB88-vdW": -0.42, "RPBE": 0.78}, {"member": "Ti*, 24 in the cell, or 17.6 a nm²", "note": "On the lowest proposed path DFT couldn't converge this step's saddle, so the barrier is only an estimate, which may be too high or too low. Its own record lists doubts.", "rev-vdW-DF2": -2.84, "r²SCAN+rVV10": -2.98, "optB88-vdW": -2.78, "RPBE": -1.54}]}]}